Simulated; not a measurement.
{"formula": "Cs3CoBr5", "space_group": "I4/mcm", "property": "magnetic ground state among collinear orders", "method": {"name": "r²SCAN+U+rVV10 (U = 2.3 eV on Co)", "program": "dft", "known_error": "On oxides and halides with a U in our tests, it told rightly whether a magnet has a net moment or is an antiferromagnet in 158 of 184, missed measured ordered moments by 0.3 μB on average, and gave an order to 10 of 11 that really have none. Its competing phases and elements may have used one too. Put on one zero, their energies agreed within 0.13 meV per atom in nine of ten, but about one magnetic run in fifty ended in another state."}, "notes": ["The moments are spins alone, and a site's is that within a sphere whose radius is about 0.4 of its atom's shortest bond.", "A label such as Br2 counts that element's sites, in the structure's order.", "In our tests on five chlorides and bromides, the gap in r²SCAN with a U was up to 1.5 eV too narrow."], "caution": "Some of these results are doubtful; see the notes after them.", "structure": {"cell": {"a": 9.471, "c": 15.133}, "sites": [["Cs", "4a", 0, 0, 0.25], ["Cs", "8h", 0.1577, 0.6577, 0], ["Co", "4b", 0, 0.5, 0.25], ["Br", "4c", 0, 0, 0], ["Br", "16l", 0.1453, 0.6453, 0.3437]], "relaxed_in": "r²SCAN+U+rVV10 (U = 2.3 eV on Co)", "starting_structure": "a measured one from the Crystallography Open Database"}, "values": {"magnetic_order": "ferromagnetic", "kind_of_order_is_decided_in_this_method": false, "net_moment_μB_per_formula_unit": 3.0, "magnetisation_T": 0.1, "site_moments_μB": {"Co": 2.59, "Br2": 0.04}, "list_of_orders": [{"order": "spins opposed in none of the Co–Co pairs at 6.70 Å and all at 7.57 Å", "energy_meV_per_magnetic_atom": -0.1}, {"order": "spins opposed in all of the Co–Co pairs at 6.70 Å and all at 7.57 Å", "energy_meV_per_magnetic_atom": 0.0}, {"order": "spins opposed in half of the Co–Co pairs at 6.70 Å and all at 7.57 Å", "energy_meV_per_magnetic_atom": 0.0}, {"order": "parallel spins", "energy_meV_per_magnetic_atom": 0}]}, "measured": ["The measured magnetic order is antiferromagnetic, from the specific heat (Wielinga et al., Physica, 1967).", "A real order can be non-collinear, or repeat over a longer distance than any of the few arrangements that are calculated."], "ground_state": {"method": "r²SCAN+U+rVV10", "program": "dft", "energy_above_hull_meV_per_atom": 0}, "notes_on_the_results": {"notes": ["By their coarse meshes of k-points, the list's energies can be several meV off.", "The lowest orders that were compared lie within 1 meV per magnetic atom of each other, so in this method the crystal would order only below about 10 K, if at all, unless other pairs of spins couple more strongly.", "The magnetic order is undecided, since the lowest states are too close to rank with confidence. One of them has opposed spins and no net moment, and the values are for another.", "This is the lowest state found from eight collinear starts. The list's distances and energies, per Co, are from rougher runs with fewer k-points, on the structure relaxed from parallel spins. The differences below zero are too small for those runs to tell, and weren't followed up. The gap depends on the order: in r²SCAN+U+rVV10 and on the same k-points, another state, with opposed spins and no net moment, has a gap that is 0.08 eV wider. The list leaves out further states, from 0.0 up.", "The electrons with a U may settle in several states, and this is the lowest that a search found in this cell."]}}